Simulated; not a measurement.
{"formula": "Sc2Cr4Ge3C3", "space_group": "C2/c", "property": "electric field gradients and quadrupole couplings", "method": {"name": "r²SCAN", "program": "dft", "known_error": "In our tests on 74 crystals, none a known magnet or with a U, 83 quadrupole couplings lay typically 10% from the measured ones, but small ones can be far off, and in four salts with nearly degenerate d orbitals Fe's Mössbauer splittings were mostly 1.6 to 3 times too large."}, "notes": ["The gradients are for atoms at rest. Vzz is the tensor's principal value of largest size. A coupling is the size of eQVzz/h, for the isotope's tabulated quadrupole moment Q (Stone, IAEA, INDC(NDS)-0833, 2021). A site's number counts its element's sites in the structure's order.", "The gradients are those of the magnetic state, whose order, uneven filling of the orbitals or slight distortion can give a site a gradient or an asymmetry that the structure's symmetry forbids. Where it makes a site's atoms differ, the largest is given. An NQR line leaves out the hyperfine field of that order, which would split it.", "The remaining notes are on the crystal's structure and ground state.", "r²SCAN can give a metal moments that are too large, or that the real one lacks, and can choose the wrong order."], "structure": {"cell": {"a": 9.186, "b": 5.305, "c": 12.998, "beta": 103.63}, "sites": [["Sc", "8f", 0.0441, 0.0796, 0.8934], ["Cr", "8f", 0.1095, 0.4088, 0.0789], ["Cr", "8f", 0.2274, 0.4212, 0.4212], ["Ge", "4e", 0, 0.4923, 0.25], ["Ge", "8f", 0.2124, 0.1272, 0.2507], ["C", "4c", 0.25, 0.25, 0], ["C", "8f", 0.0873, 0.2615, 0.5001]], "relaxed_in": "r²SCAN", "starting_structure": "a calculated one from the Open Quantum Materials Database"}, "values": {"sites": {"Sc": {"Vzz_1e21_V_per_m2": -1.07, "asymmetry": 0.73, "Vzz_axis": "at 28° to its shortest bond (to C)", "isotope": "45Sc", "quadrupole_coupling_size_MHz": 5.71, "highest_NQR_line_MHz": 1.15}, "Cr1": {"Vzz_1e21_V_per_m2": -1.43, "asymmetry": 0.45, "isotope": "53Cr", "quadrupole_coupling_size_MHz": 5.2, "highest_NQR_line_MHz": 2.69}, "Cr2": {"Vzz_1e21_V_per_m2": -1.47, "asymmetry": 0.32, "isotope": "53Cr", "quadrupole_coupling_size_MHz": 5.32, "highest_NQR_line_MHz": 2.7}, "Ge1": {"Vzz_1e21_V_per_m2": -15.5, "asymmetry": 0.09, "isotope": "73Ge", "quadrupole_coupling_size_MHz": 73.6, "highest_NQR_line_MHz": 12.3}, "Ge2": {"Vzz_1e21_V_per_m2": -15.5, "asymmetry": 0.1, "isotope": "73Ge", "quadrupole_coupling_size_MHz": 73.3, "highest_NQR_line_MHz": 12.2}, "C1": {"Vzz_1e21_V_per_m2": 0.26, "asymmetry": 0.75}, "C2": {"Vzz_1e21_V_per_m2": 0.41, "asymmetry": 0.29}}}, "ground_state": {"method": "r²SCAN", "program": "dft", "energy_above_hull_meV_per_atom": 0, "magnetic_order": "antiferromagnetic"}, "notes_on_the_results": {"notes": ["At Cr1, Cr2, Ge1, Ge2, C1 and C2, a coarser mesh of k-points may change the gradient by up to a quarter, or by 0.04 × 10²¹ V/m² where it is small."]}, "run_times": {"this_property": ["r²SCAN single point with electric field gradients, 2 runs (24 atoms, spin-polarised): 3.5 min (288 k-points) and 6.7 min (676 k-points) on 16 vCPUs (AMD EPYC)."]}}